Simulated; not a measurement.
{"formula": "Rb2NaVOF5", "space_group": "I4mm", "property": "phonon spectrum", "method": {"name": "harmonic phonons by finite displacements in r²SCAN+U", "program": "The DFT code for the forces and phonopy 4.13 for the interpolation, with our own scripts for the force constants and sums", "known_error": "In our tests of r²SCAN on magnetic insulators, mostly with a U, the highest optical frequency at Γ, without any longitudinal shift, was typically 1% from the measured one and at worst 35% (17 crystals), and the entropy, which lacks the spins' part, up to 22% too low (4)."}, "notes": ["The force constants are from frozen waves at 4 distinct wavevectors, on a superlattice that is at least 11 Å across.", "The LO–TO splitting is from Born charges and ε∞ found by perturbation theory with PBEsol+U, on the crystal as relaxed in PBEsol+U, with a U of 2.4 eV on V, so the longitudinal modes and the highest frequency are less sure than the rest.", "The optical frequencies at Γ are without the shift of the longitudinal modes.", "The sums over the modes are given whether or not the crystal survives to each temperature, and leave out anharmonicity, thermal expansion and the spins' part.", "An instability between the calculated wavevectors could be missed, as could a weak one to a uniform strain.", "The Debye temperature is that of a Debye spectrum with the same mean frequency, and can lie far from the usual one, which rests on the sound waves.", "The dispersion's lines are in the reciprocal axes of the conventional cell, and run from Γ up to the wave that doubles the primitive cell. A point with * is interpolated, which is least sure for the lowest branches, and can make a real mode imaginary. At ζ = 0 the longitudinal modes have their shift for that direction.", "Wavevectors q are in the reciprocal axes of the conventional cell.", "The remaining notes are on the crystal's structure and ground state.", "In our tests on five chlorides and bromides, the gap in r²SCAN with a U was up to 1.5 eV too narrow. We have tested no fluoride, whose gap may be several eV too narrow.", "r²SCAN+U can choose the wrong magnetic order, or give one to a crystal that really has none.", "A U can give moments to a compound with one d electron that really has none, as it does the metal SrVO₃, and VO₂, whose ions really pair."], "caution": "The crystal's structure or ground state is in some doubt; see the notes after the results.", "structure": {"cell": {"a": 5.979, "c": 8.342}, "sites": [["Rb", "4b", 0, 0.5, 0], ["Na", "2a", 0, 0, 0.2486], ["V", "2a", 0, 0, 0.7335], ["O", "2a", 0, 0, 0.5369], ["F", "2a", 0, 0, 0.9765], ["F", "8c", 0.229, 0.229, 0.7574]], "relaxed_in": "r²SCAN+U (U = 1 eV on V)", "starting_structure": "a calculated one from the Alexandria database"}, "values": {"has_imaginary_modes": false, "highest_frequency_cm-1": 968, "optical_frequencies_at_gamma_cm-1": [93, 93, 96, 98, 101, 101, 116, 121, 121, 186, 186, 204, 209, 212, 212, 247, 289, 289, 296, 333, 333, 356, 412, 481, 481, 508, 927], "highest_longitudinal_frequency_at_gamma_cm-1": 968, "frequencies_at_zone_boundary_cm-1": {"q = (1/2, 0, 1/2)": [67, 68, 81, 82, 88, 98, 113, 117, 121, 127, 131, 144, 183, 199, 205, 205, 207, 215, 249, 280, 298, 305, 329, 346, 362, 424, 469, 499, 540, 940], "q = (1/2, 1/2, 0)": [74, 79, 82, 83, 87, 100, 108, 114, 115, 134, 138, 138, 184, 195, 196, 199, 212, 218, 230, 284, 298, 303, 342, 349, 358, 449, 484, 505, 509, 930], "q = (0, 0, 1)": [77, 77, 80, 84, 84, 102, 106, 106, 112, 138, 140, 140, 192, 192, 196, 211, 214, 214, 268, 281, 281, 325, 331, 331, 392, 412, 484, 484, 522, 949]}, "dispersion_cm-1": {"(ζ, 0, 0)": {"ζ = 0": [0, 0, 0, 93, 95, 96, 98, 101, 102, 116, 121, 138, 186, 187, 204, 209, 212, 247, 248, 289, 290, 296, 333, 344, 356, 412, 481, 508, 555, 927], "ζ = 1/2*": [62, 66, 81, 87, 92, 98, 112, 113, 117, 126, 131, 139, 183, 193, 204, 205, 213, 213, 254, 280, 289, 313, 329, 345, 365, 424, 469, 509, 537, 933], "ζ = 1": [77, 77, 80, 84, 84, 102, 106, 106, 112, 138, 140, 140, 192, 192, 196, 211, 214, 214, 268, 281, 281, 325, 331, 331, 392, 412, 484, 484, 522, 949]}, "(ζ, ζ, 0)": {"ζ = 0": [0, 0, 0, 93, 95, 96, 98, 101, 102, 116, 121, 138, 186, 187, 204, 209, 212, 247, 248, 289, 290, 296, 333, 344, 356, 412, 481, 508, 555, 927], "ζ = 1/4*": [48, 50, 80, 86, 91, 91, 102, 111, 114, 121, 122, 149, 187, 190, 203, 210, 210, 216, 240, 286, 294, 301, 337, 345, 358, 426, 482, 507, 536, 928], "ζ = 1/2": [74, 79, 82, 83, 87, 100, 108, 114, 115, 134, 138, 138, 184, 195, 196, 199, 212, 218, 230, 284, 298, 303, 342, 349, 358, 449, 484, 505, 509, 930]}, "(0, 0, ζ)": {"ζ = 0": [0, 0, 0, 93, 93, 96, 98, 101, 101, 121, 121, 134, 186, 186, 204, 212, 212, 243, 247, 289, 289, 311, 333, 333, 372, 412, 481, 481, 529, 968], "ζ = 1/2*": [53, 53, 83, 88, 88, 88, 100, 110, 110, 125, 125, 148, 192, 192, 207, 212, 213, 213, 258, 285, 285, 317, 332, 332, 381, 412, 482, 482, 529, 958], "ζ = 1": [77, 77, 80, 84, 84, 102, 106, 106, 112, 138, 140, 140, 192, 192, 196, 211, 214, 214, 268, 281, 281, 325, 331, 331, 392, 412, 484, 484, 522, 949]}}, "density_of_states": {"bin_width_cm-1": 50, "percent_of_modes": [1, 18, 21, 8, 14, 8, 10, 3, 3, 5, 5, 0, 0, 0, 0, 0, 0, 0, 3, 0]}, "mean_frequency_cm-1": 249, "mean_frequency_by_element_cm-1": {"Rb": 91, "Na": 206, "V": 353, "O": 426, "F": 265}, "debye_temperature_of_the_mean_frequency_K": 478, "widest_gap_cm-1": 372, "branch_groups": [{"branches": 12, "range_cm-1": [0, 150], "kinetic_energy_percent": {"Rb": 49, "F": 36}}, {"branches": 7, "range_cm-1": [183, 268], "kinetic_energy_percent": {"F": 55, "Na": 37}}, {"branches": 5, "range_cm-1": [280, 349], "kinetic_energy_percent": {"F": 59, "O": 23, "V": 14}}, {"branches": 1, "range_cm-1": [355, 392], "kinetic_energy_percent": {"F": 92}}, {"branches": 1, "range_cm-1": [412, 449], "kinetic_energy_percent": {"F": 98}}, {"branches": 3, "range_cm-1": [469, 555], "kinetic_energy_percent": {"F": 67, "V": 32}}, {"branches": 1, "range_cm-1": [927, 968], "kinetic_energy_percent": {"O": 76, "V": 23}}], "zero_point_energy_meV_per_atom": 46.4, "vibrational_free_energy_meV_per_atom": {"50 K": 46, "100 K": 43, "200 K": 28, "298 K": 3, "600 K": -113, "1000 K": -323}, "vibrational_entropy_J_per_K_mol_atoms": {"50 K": 2.7, "100 K": 9.0, "200 K": 20.0, "298 K": 28.1, "600 K": 44.2, "1000 K": 56.6}, "isochoric_heat_capacity_J_per_K_mol_atoms": {"50 K": 5.8, "100 K": 12.5, "200 K": 19.0, "298 K": 21.6, "600 K": 23.9, "1000 K": 24.5}, "isochoric_specific_heat_at_298_K_J_per_g_K": 0.606, "mean_on_site_force_constant_N_per_m": {"Rb": 46, "Na": 60, "V": 535, "O": 262, "F": 99}, "rms_displacement_along_one_axis_at_298_K_Å": {"Rb": 0.115, "Na": 0.105, "V": 0.083, "O": 0.113, "F": 0.121}, "rms_displacement_along_one_axis_at_0_K_Å": {"Rb": 0.049, "Na": 0.062, "V": 0.04, "O": 0.065, "F": 0.067}, "rms_displacement_by_axis_at_298_K_Å": {"Rb": {"c": 0.116, "perpendicular to c": 0.115}, "Na": {"c": 0.106, "perpendicular to c": 0.104}, "V": {"c": 0.084, "perpendicular to c": 0.082}, "O": {"c": 0.087, "perpendicular to c": 0.123}, "F": {"c": 0.125, "perpendicular to c": 0.119}}}, "ground_state": {"method": "r²SCAN+U", "program": "dft", "energy_above_hull_meV_per_atom": 0, "magnetic_order": "ferromagnetic", "kind_of_order_is_decided_in_this_method": false}, "notes_on_the_results": {"notes": ["The zone's boundary is listed only where a wave doubles the cell. The softest mode there has 70% of its kinetic energy on Rb, 16% on F and 11% on V, and moves the atoms mostly perpendicular to c. Rb moves furthest.", "The forces are those of its calculated ferromagnetic order at 0 K.", "The remaining notes are on the crystal's structure and ground state.", "The magnetic order is undecided, since the lowest states are too close to rank with confidence.", "The gap depends on the order: in r²SCAN+U and on the same k-points, another state, with opposed spins and no net moment, has a gap that is 0.10 eV wider."]}, "run_times": {"this_property": ["r²SCAN+U single point (10 atoms, 6×6×6 k-mesh, spin-polarised): 43 s on 4 vCPUs (Intel Xeon).", "r²SCAN+U single point, 49 runs (spin-polarised): from 20 s (10 atoms, 6×6×6 k-mesh) to 80 s (20 atoms, 108 k-points) on 16 vCPUs, summing to 38 min.", "PBEsol+U single point, 5 runs (10 atoms, spin-polarised): from 8 s (75 k-points, light settings) to 22 s (7×7×7 k-mesh) on 4 vCPUs (Intel Xeon), summing to 58 s.", "PBEsol+U search for the lowest filling of the orbitals, 2 runs (10 atoms, 16 k-points, spin-polarised, light settings): 5 s each on 4 vCPUs (Intel Xeon).", "PBEsol+U relaxation (10 atoms, 75 k-points, spin-polarised, 5 steps): 18 s on 4 vCPUs (Intel Xeon).", "PBEsol+U single point with band energies, 3 runs (10 atoms, 7×7×7 k-mesh, spin-polarised): from 27 s (bands at 15 k-points) to 40 s (bands at 60 k-points) on 4 vCPUs (Intel Xeon), summing to 99 s.", "PBEsol+U DFPT permittivity and Born charges with their ground state (10 atoms, 5×5×5 k-mesh, further k-points of its own for the field's response, spin-polarised): 25 s on 16 vCPUs (Intel Xeon).", "phonopy, phonon spectrum and thermal properties from given force constants (10 atoms): 5 s on 4 vCPUs (AMD EPYC).", "phonopy, phonon density of states from given force constants (10 atoms): 6 s on 4 vCPUs (AMD EPYC).", "phonopy, phonon dispersion from given force constants (10 atoms): 4 s on 4 vCPUs (AMD EPYC).", "Together these used 11 vCPU-hours."]}}